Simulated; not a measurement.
{"formula": "LaAuS2", "space_group": "Pc", "property": "spin–orbit splittings at the band edges", "method": {"name": "r²SCAN with spin–orbit coupling", "program": "dft", "known_error": "In our tests on 11 semiconductors with no atom heavier than tellurium, r²SCAN's split-off energies were typically 5% under the measured ones (in Carrier and Wei, arXiv:cond-mat/0403409), while its gaps are usually too narrow, and its spin splittings have had only one test against measurement (Sakano et al., arXiv:1205.3005)."}, "notes": ["The bands, and so the gap, were made self-consistent with spin–orbit coupling, with no atom moved.", "Coordinates of k are in the reciprocal axes of the conventional cell.", "The remaining notes are on the crystal's structure and ground state.", "The gap in r²SCAN+rVV10 is typically 20 to 30% too narrow, by our tests.", "With spin–orbit coupling a gap in r²SCAN+rVV10 is usually too narrow, so it needn't be nearer the real one than the gap without."], "caution": "The crystal's structure or ground state is in some doubt; see the notes after the results.", "values": {"r²SCAN_gap_without_the_coupling_eV": 1.99, "r²SCAN_gap_with_the_coupling_eV": 1.87, "valence_top_at": "zone-boundary point k = (0.5, 0.5, −1)", "conduction_bottom_at": "Γ", "valence_spin_splitting_meV": 0, "valence_spin_splitting_coefficient_α_eV_Å": 0.06, "conduction_spin_splitting_meV": 0, "conduction_spin_splitting_coefficient_α_eV_Å": 0.08}, "structure": {"cell": {"a": 4.464, "b": 9.034, "c": 7.159, "beta": 129.67}, "sites": [["La", "2a", 0, 0.1423, 0], ["Au", "2a", 0.4356, 0.5, 0.1821], ["S", "2a", 0.4194, 0.3422, 0.9258], ["S", "2a", 0.4989, 0.0644, 0.4993]], "relaxed_in": "r²SCAN+rVV10", "starting_structure": "a calculated one from the Alexandria database"}, "ground_state": {"method": "r²SCAN+rVV10", "program": "dft", "energy_above_hull_meV_per_atom": 118, "magnetic_order": "none"}, "notes_on_the_results": {"notes": ["Without the coupling, neither edge is a threefold level that lies clear of the other bands, so no split-off energy is given.", "Spins at the valence edge: the band's two branches lie within 1 meV of each other. Near the zone-boundary point k = (0.5, 0.5, −1) they part by 2αk, with a linear coefficient α of 0.06 eV Å along [0 1 0] and next to nothing across it. The spins keep mostly to one axis, roughly along [3 0 −1]. Their component along it makes up 98% of their squared length, with each direction of k weighted by its splitting squared. Rashba's pattern makes up 49% of the spins' squared length, with the same weights.", "Spins at the conduction edge: the band's two branches lie within 1 meV of each other. Near Γ they part by 2αk, with a linear coefficient α of 0.08 eV Å along [0 1 0], under 0.05 along [1 0 −2], and next to nothing at right angles to both. The spins mix Rashba's pattern with Dresselhaus's. Their component along any one axis makes up at most 80% of their squared length, with each direction of k weighted by its splitting squared. Rashba's pattern makes up 73% of the spins' squared length, with the same weights.", "The remaining notes are on the crystal's structure and ground state.", "Another structure of this formula, one from Alexandria in space group Pnnm, lies 60 meV per atom below the crystal."]}, "run_times": {"this_property": ["r²SCAN single point, 2 runs (8 atoms): 14 s (40 k-points) and 34 s (168 k-points) on 4 vCPUs (Intel Xeon).", "r²SCAN single point with band energies, 2 runs (8 atoms, 40 k-points): 15 s (bands at 10 k-points) and 50 s (bands at 109 k-points) on 4 vCPUs (Intel Xeon).", "r²SCAN+SOC single point with band energies (8 atoms, 40 k-points, with a search for the band edges over many further k-points): 73 s on 16 vCPUs (Intel Xeon).", "Together these used 27 vCPU-minutes."]}}